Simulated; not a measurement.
{"formula": "Co2TiGa", "space_group": "Fm-3m", "property": "a calculation that gave no result", "of": "relaxed structure and ground state", "method": {"name": "r²SCAN-L", "program": "VASP 6.6.1", "in_general": "The crystal is relaxed with density functional theory in VASP, a plane-wave PAW code, using r²SCAN-L, a meta-GGA functional that takes the density's Laplacian in place of the orbitals' kinetic energy, with spin. DFT starts from a learned potential's guess (PET-MAD or PET-OMat) where that lies near the starting structure, and from the starting structure too where the guess goes far. A few collinear magnetic orders are tried wherever a moment survives, and the relaxation keeps the starting symmetry unless such an order lowers it. All this is at 0 K, for perfectly ordered crystals, without zero-point energy, spin–orbit coupling, a Hubbard U or long-range dispersion forces. VASP gives the energies, forces and stresses, and our own optimiser moves the atoms and the cell, with the stress corrected for the finite cutoff. With moments it converges badly in VASP at these settings. In our tests on 16 small magnets a tenth of its runs failed, and only four crystals had a result after four or more hours on 16 CPUs. Four elements that it doesn't take here converged in it to energies that seem too low by over 0.1 eV per atom, and a compound could do the same."}, "notes": ["Its times may leave out other runs that it had begun."], "structure": {"relaxed_in": null, "starting_structure": "a measured one from the Crystallography Open Database", "before_relaxation": {"space_group": "Fm-3m", "cell": {"a": 5.848}, "sites": [["Co", "8c", 0.25, 0.25, 0.25], ["Ti", "4a", 0, 0, 0], ["Ga", "4b", 0.5, 0.5, 0.5]]}}, "notes_on_the_results": {"notes": ["The electrons did not reach self-consistency."]}, "run_times": {"this_calculation": ["VASP, r²SCAN-L single point (4 atoms, 5×5×5 k-mesh, spin-polarised, light settings): 2.3 min on 4 vCPUs (AMD EPYC).", "The learned potential PET-OMat, finite-difference Hessian to precondition DFT's relaxation (4 atoms): 8 s on 4 vCPUs (AMD EPYC).", "VASP, r²SCAN-L relaxation, with its SCF unconverged, 2 runs (4 atoms, 432 k-points, spin-polarised): 16 to 18 min each on 16 vCPUs (Intel Xeon).", "VASP, check of an input that wasn't run, unfinished: 2 s on 16 vCPUs (AMD EPYC).", "Together these used 9.4 vCPU-hours."]}}